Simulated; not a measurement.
{"molecule": "4-MeOC6H4NH2", "what": "The cross section and rate for the ionisation of 4-methoxyaniline by electrons, with its polarisability, in the gas", "formula": "C7H9NO", "smiles": "Nc1ccc(OC)cc1", "about": "Each species is calculated as one molecule in vacuum, in its lowest form found. Molecules are chosen to fill series, and some have never been made.", "series": ["The ions of the anilines 4-XC6H4NH2, in the gas"], "method": {"structure": "The lowest form found of the neutral, a singlet, from starts that the learned potential OrbMol-v2 proposed. It was relaxed in ωB97X-D3(BJ), in PySCF.", "cross_section": "The binary-encounter-Bethe (BEB) model of Kim and Rudd (Phys. Rev. A 50, 3954), a formula with no fitted constant, on the binding and kinetic energies of Hartree–Fock orbitals from PySCF 2.15.1. Those are in def2-TZVP. The level with the largest share (99%) of the orbital that ωB97X-D3(BJ)'s ion lacks is moved to ωB97M-V's vertical ionisation energy, as is any that lies above that, and the others keep Hartree–Fock's energies, which are often too deep. The rates depend strongly on those levels, so they're rougher than the peak. It's the total over all the ions that a collision gives, but leaves out excitation followed by autoionisation. Orbitals of like energies are listed together.", "on_G₀W₀'s_levels": "The same sum, on ωB97X-D3(BJ)'s orbitals in that basis, with their binding energies from PySCF's G₀W₀ (density-fitted, by analytic continuation), and with no level moved. Each estimates a band of the photoelectron spectrum, without spin–orbit coupling, though beyond about 20 eV a real band often breaks up into satellites. Levels that DFT puts deeper than 40 eV only keep DFT's energies, and are marked so. A level's make-up is Löwdin's, in the free atoms' orbitals.", "dipole_and_polarisability": "ωB97M-V without its VV10 term, in PySCF, with all electrons in x2c-TZVPPall and diffuse functions. The polarisability is the electronic part alone, from the dipole in small static fields."}, "checks_against_measurements": ["On 13 measured peak cross sections of main-group molecules (etchants, CO2 and halides of Si, Ga, Ge and Sn), BEB on Hartree–Fock's levels is off by a mean of 1.54 Å² (20.6%), and it misses the limits that were set beforehand (20% in values, 50% in their differences, and 85% of those with the right sign). Its mean signed error is -9.8%, and its largest is 3.71 Å². Its differences between related molecules are 38% off, and 10 of the 11 that are clearly not zero have the right sign. On those 13, BEB on G₀W₀'s levels is off by 22.7%, and misses the limits too. On 7 more (alcohols, oxides of nitrogen and C2H2), which are too few to judge, the two are off by 12.5% and 20.6%, or 16.1% and 19.5% with a rough value for SiMe4.", "The rates, and the cross sections away from the peak, aren't checked.", "On 240 measured photoelectron bands up to 20 eV, of 50 small closed-shell molecules with no metal (matched in order), G₀W₀ is off by a mean of 0.24 eV (1.6%) and at most 1.0 eV, which passes the limit of 3% that was set beforehand. On 58 measured first bands of closed shells, many with heavy atoms, G₀W₀ is off by a mean of 0.15 eV (1.3%) and at most 0.5 eV, which passes the limit of 3% that was set beforehand. Radicals' aren't checked.", "On 16 measured polarisabilities (of hydrides, halides, three metallocenes and OsO4), ωB97M-V is off by a mean of 0.31 Å³ (3.6%), which passes the limit of 6% that was set beforehand, as do its trends. Its mean signed error is -2.2%, and its largest is 0.93 Å³. Its differences between related molecules are 11% off, and 23 of the 23 that are clearly not zero have the right sign."], "vertical_ionisation_energy_eV": {"ωB97M-V": 7.38, "PBE0-D3(BJ)": 7.26, "r²SCAN-D4": 7.15, "B2GP-PLYP-D3(BJ)": 7.39, "CCSD(T)": 7.5}, "Hartree–Fock_orbitals_[binding_eV,kinetic_eV,electrons]": [[7.6, 38.5, 2, "moved to the ionisation energy"], [9.2, 28.1, 2], [11.6, 41.5, 2], [13.0, 44.8, 2], [13.4, 40.7, 2], [13.9, 43.1, 2], [14.4, 31.6, 2], [15.0, 41.1, 2], [15.3, 40.2, 2], [15.9, 33.7, 2], [16.7, 33.2, 2], [17.1, 41.8, 2], [17.6, 37.9, 2], [18.3, 43.9, 2], [18.8, 36.8, 2], [19.4, 35.0, 2], [21.7, 43.1, 2], [22.7, 38.2, 2], [25.2, 43.7, 2], [27.0, 45.7, 2], [27.6, 41.8, 2], [30.5, 43.0, 2], [33.1, 47.0, 2], [38.0, 68.1, 2], [306.1, 435.9, 14], [423.3, 601.8, 2], [559.8, 794.4, 2]], "BEB_cross_section_Å²": {"8 eV": 0.148, "10 eV": 0.776, "12 eV": 1.6, "15 eV": 3.1, "20 eV": 6.56, "30 eV": 12.3, "50 eV": 17.4, "70 eV": 18.7, "100 eV": 18.4, "200 eV": 14.9, "500 eV": 8.83, "1000 eV": 5.38}, "its_peak": {"eV": 78, "Å²": 18.8}, "BEB_rate_coefficient_for_Maxwellian_electrons_m³_per_s": {"kT = 2 eV": {"value": 9.1e-16, "with_the_methods'_highest_and_lowest_ionisation_energies": [8.6e-16, 1e-15]}, "kT = 3 eV": {"value": 5.2e-15, "with_the_methods'_highest_and_lowest_ionisation_energies": [5e-15, 5.6e-15]}, "kT = 5 eV": {"value": 2.7e-14, "with_the_methods'_highest_and_lowest_ionisation_energies": [2.7e-14, 2.8e-14]}, "kT = 10 eV": {"value": 1.3e-13, "with_the_methods'_highest_and_lowest_ionisation_energies": [1.3e-13, 1.3e-13]}}, "on_G₀W₀'s_levels": {"G₀W₀_levels_[binding_eV,kinetic_eV,electrons,make-up]": [[7.4, 43.5, 2, "60% C 2p, 22% N 2p"], [9.1, 30.1, 2, "98% C 2p"], [10.3, 46.3, 2, "34% N 2p, 29% O 2p"], [11.7, 49.1, 2, "45% C 2p, 29% O 2p"], [12.1, 39.7, 2, "45% C 2p, 21% N 2p"], [12.6, 44.5, 2, "47% C 2p, 24% H 1s"], [13.2, 40.0, 2, "70% C 2p"], [13.4, 34.2, 2, "72% C 2p"], [14.0, 38.2, 2, "66% C 2p, 21% H 1s"], [14.4, 34.6, 2, "71% C 2p, 23% H 1s"], [15.2, 34.3, 2, "56% C 2p, 31% H 1s"], [15.7, 41.3, 2, "33% C 2p, 23% H 1s"], [15.8, 34.7, 2, "49% C 2p, 30% O 2p"], [16.7, 45.5, 2, "31% C 2p, 27% N 2p"], [17.2, 37.2, 2, "39% C 2p, 34% N 2p"], [17.6, 35.0, 2, "51% C 2p"], [19.2, 43.7, 2, "42% C 2p, 23% C 2s"], [20.0, 38.6, 2, "49% C 2p, 27% C 2s"], [22.1, 45.7, 2, "38% C 2s, 22% C 2p"], [23.5, 44.6, 4, "52% C 2s, 22% C 2p"], [25.9, 43.7, 2, "51% C 2s, 25% C 2p"], [28.3, 47.9, 2, "41% N 2s, 29% C 2s"], [32.2, 68.3, 2, "58% O 2s"], [280.0, 435.4, 14, "99% C 1s", "DFT's"], [392.1, 601.3, 2, "100% N 1s", "DFT's"], [523.4, 793.8, 2, "100% O 1s", "DFT's"]], "BEB_cross_section_Å²": {"8 eV": 0.117, "10 eV": 0.709, "12 eV": 1.64, "15 eV": 3.7, "20 eV": 8.0, "30 eV": 14.6, "50 eV": 20.1, "70 eV": 21.4, "100 eV": 20.9, "200 eV": 16.7, "500 eV": 9.84, "1000 eV": 5.98}, "its_peak": {"eV": 75, "Å²": 21.4}, "BEB_rate_coefficient_for_Maxwellian_electrons_m³_per_s": {"kT = 2 eV": 9.5e-16, "kT = 3 eV": 5.8e-15, "kT = 5 eV": 3.2e-14, "kT = 10 eV": 1.5e-13}, "agreement": "Its first level, at 7.45 eV, is 1% above ωB97M-V's vertical ionisation energy. Its peak is 14% above that on Hartree–Fock's levels, and its rate at kT = 3 eV is 12% above theirs."}, "in_ωB97M-V": {"dipole_moment_D": 1.62, "mean_polarisability_Å³": 14.9}, "atoms_in_ωB97X-D3(BJ)_Å": "N 0.000 0.000 0.000; C -1.351 -0.093 -0.384; C -1.701 -0.514 -1.678; C -3.032 -0.661 -2.045; C -4.058 -0.395 -1.129; O -5.339 -0.571 -1.589; C -6.394 -0.321 -0.685; C -3.724 0.023 0.160; C -2.380 0.169 0.523; H 0.169 0.633 0.767; H 0.635 0.181 -0.764; H -0.912 -0.734 -2.405; H -3.302 -0.987 -3.053; H -7.325 -0.521 -1.232; H -6.342 -0.987 0.195; H -6.396 0.729 -0.341; H -4.494 0.240 0.902; H -2.134 0.492 1.539", "run_times": ["ωB97X-D3(BJ) relaxations of a neutral species, with its vibrations, and its single points in four functionals and with spin–orbit coupling, and its ions at that structure, its Hartree–Fock orbitals and its dipole in small fields, in PySCF (18 atoms): 613 s on 8 vCPUs (AMD EPYC).", "ωB97X-D3(BJ) single points of a neutral and its cation, with the neutral's Hartree–Fock orbitals and G0W0 levels, in PySCF (18 atoms): 69 s on 8 vCPUs (Intel Xeon)."]}